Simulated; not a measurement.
{"formula": "CuMgVO4", "space_group": "Cmcm", "property": "point defect", "of": {"defect": "N on O's site", "site": ["O", "8f", 0, 0.2412, 0.5299]}, "method": {"name": "r²SCAN supercell at one k-point, searched from several starting structures in PBEsol, corrected for its size, and set against HSE06's band edges", "program": "VASP 6.6.1, with our DFT code for the band edges and the permittivity, and pydefect 0.10.1 for the correction", "known_error": "Twenty-four acceptors' levels were 0.26 eV from measured ones on average, and mostly too deep, and localised holes were up to 0.8 eV too deep; formation energies were 0.5 eV off for Schottky and Frenkel pairs, nearly all in halides, and a like calculation of neutral oxygen vacancies was 0.8 eV off."}, "notes": ["N₂ and O₂ are taken as no richer than at 1000 K and 1 bar, and all else is at 0 K.", "Only the nearest neighbours are listed, so longer bonds may be left out. In such a compound of V, HSE06's gap may be too wide as well as too narrow, and the levels' depths err with it. The edges' error also passes into the formation energies of charged states, and of those with a shallow or localised carrier.", "The remaining notes are on the crystal's structure and ground state.", "r²SCAN binds monovalent Cu in oxides too weakly against divalent Cu and the metal, by about 0.1 eV for each Cu atom in our test against measurement. So it makes Cu₂O unstable against CuO and Cu, though the real one is stable.", "r²SCAN puts Cu's and Ag's filled d levels too high, so such a compound's gap is typically 0.8 to 1.5 eV too narrow, and can close."], "caution": "Some of these results are doubtful; see the notes after them.", "values": {"host_band_gap_eV": 2.64, "stable_charges": [0, -1], "further_charges_may_be_stable": true, "transition_levels": [{"charges": "0/-1", "above_valence_band_eV": 0.75, "below_conduction_band_eV": 1.89, "kind": "hole localised at the defect"}], "formation_energy_with_fermi_level_at_valence_band_top_eV": {"0": 3.64, "-1": 4.39}, "formation_energy_with_fermi_level_in_mid_gap_eV": 3.07, "growth_for_these_energies": {"favours_the_defect": "most", "chemical_potentials_from_elements_at_0_K_eV": {"N": -1.03, "O": -1.54}, "in_equilibrium_with": ["the phases into which the crystal would decompose, in its place", "elemental Cu", "N₂ gas at 1000 K and 1 bar", "solid CuO from the Materials Project"]}, "unpaired_electrons": {"0": 1, "-1": 0}}, "structure": {"cell": {"a": 5.7, "b": 8.624, "c": 6.246}, "sites": [["Cu", "4c", 0, 0.3362, 0.25], ["Mg", "4a", 0, 0, 0], ["V", "4c", 0, 0.6436, 0.25], ["O", "8f", 0, 0.2412, 0.5299], ["O", "8g", 0.2479, 0.0231, 0.25]], "relaxed_in": "r²SCAN", "starting_structure": "a calculated one from the Materials Project"}, "ground_state": {"method": "r²SCAN", "program": "our DFT code", "energy_above_hull_meV_per_atom": 19, "magnetic_order": "none"}, "notes_on_the_results": {"notes": ["Charges from +1 to −1 were calculated, in a supercell of 84 atoms whose images lie 9.6 Å apart. There, at one mean-value k-point, away from Γ, VASP relaxed ten defect structures with PBEsol, and then, with r²SCAN, the best at each charge that the defect held. A relaxation stops, often at its first step in the second functional, once it is predicted to gain under 4 meV more in the first or 8 meV in the second, and that gain is counted. One that runs out of steps may have up to 50 meV left. The size correction (after Kumagai and Oba) uses a static permittivity of 9.6 to 16.5 by axis. Of two sites it is on the one that is lowest at a charge of −1, by 0.08 eV in PBEsol. Its other charges were started only there, and on another site its levels may differ.", "Aligned by the mean electrostatic potential, HSE06's valence-band top lies 0.94 eV below r²SCAN's, and its conduction-band bottom 0.35 eV above r²SCAN's, whose gap is 1.35 eV with the supercell's settings. Unless it is said below, a deep level stays put while those edges move, so its depth changes by that edge's shift.", "At the level (0/−1) the hole is localised on a single Cu (one with 3 O neighbours). Its energy is taken from the orbital that it empties, in the distorted cell with that orbital filled, since r²SCAN would spread it out, and moves with the valence-band top from r²SCAN to HSE06. In our tests holes that spread this far over their neighbours came out 0.2 to 0.3 eV too deep in a cell of the usual size. It isn't known whether the defect can turn positive, since no starting structure put a second hole into the first one's distortion.", "At a charge of −1, it has 1 V at 1.68 Å and 1 Cu at 1.85 Å, where O had 1 V at 1.70 Å and 1 Cu at 1.93 Å. At a charge of 0 the defect has the localised hole. 43% of its orbital is on one Cu, with 15% on another Cu, 8% on one V and 7% on one N nearby. The first Cu's 3 bonds to O, of 1.91 to 2.09 Å, change by between −0.10 and +0.14 Å. The Cu moves 0.38 Å relative to those neighbours.", "These energies put the crystal 19 meV per atom above its competing phases of other formulas, which is within the functional's error, so it is taken as level with them, which narrows the chemical potentials' range or fixes them.", "The following capture's numbers are only for information, and aren't settled, since the carrier is loosely trapped, and in GaN such a one's emission came out 0.8 eV too low. At a charge of 0 the defect can capture an electron from the conduction-band bottom, which frees 1.89 eV. The atoms then move, by 4.0 amu^½ Å in mass-weighted distance, and give 0.38 eV to phonons, so the emission peaks at 1.51 eV. Of that relaxation, 0.20 eV is the correction for the cell's size, mostly for the ions' polarisation beyond it. The motion and its forces are only those within the cell. By the forces that set off that motion, the phonons' mean energy is 56 meV, and so the Huang–Rhys factor is 6.8. That makes the band 0.35 eV wide at half its height in the cold, and 0.39 eV at 300 K. The two states' parabolas cross 1.5 eV up, which is the classical barrier to capture without light. Any error in HSE06's gap passes into these energies.", "By this method a hole also traps itself in the perfect crystal, by 0.19 eV, so no more than the rest of its depth binds it to the defect."]}, "run_times": {"this_property": ["Our DFT code, r²SCAN single point (14 atoms, 60 k-points): 9 s on 4 vCPUs (AMD EPYC).", "Our DFT code, HSE06 single point with band energies (14 atoms, 180 k-points, bands at 3 k-points): 1.7 min on 16 vCPUs (AMD EPYC).", "Our DFT code, r²SCAN single point with band energies (14 atoms, 180 k-points, bands at 4 k-points): 14 s on 4 vCPUs (AMD EPYC).", "Our DFT code, r²SCAN DFPT Γ-point phonons, permittivity and Born charges with their ground state (14 atoms, 128 k-points, further k-points of its own for the field's response): 36 s on 16 vCPUs (AMD EPYC).", "pydefect, finite-size charge corrections, 16 runs: 2 to 5 s each on 4 vCPUs (AMD EPYC), summing to 51 s.", "Its runs, timed or not, include those on the perfect crystal, and any on an element, but not those behind its hull of competing phases."]}}